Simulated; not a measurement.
{"formula": "Y5NiGa2", "space_group": "Pbam", "property": "optical response and colour of a metal", "method": {"name": "r²SCAN", "program": "dft", "known_error": "In our tests on 21 metals, its reflectance near 633 nm missed the measured one by 4 percentage points in the median, but by 19 to 28 in copper, TiN and AuAl₂, and in an earlier test by 38 in VN."}, "notes": ["The spectrum is that of independent particles, without local fields or spin–orbit coupling. The free electrons' damping isn't calculated, but taken as 0.1 eV. The transitions between bands are smeared by 0.1 eV, and their lifetimes, which would smooth peaks and dips, are left out.", "A reflectance is a flat surface's at normal incidence, and the colour is that of its mirror reflection in daylight. They and ε are means over polarisations. The film is free-standing and has that mean ε, and the sunlight is AM1.5G. The sphere is far smaller than the wavelength, and a value for a range is a mean over photon energy.", "The lowest plasmon is taken as the first energy at which ε₁ rises through zero with an ε₂ under 2, or under 5 if that zero is sharp. The strongest peak of energy loss can lie far higher. Over 8 eV ε₁ often grazes zero, so the plasmon can be many eV wide, and another zero could have counted. Its energy hasn't been tested against measurement."], "values": {"unscreened_plasma_energy_of_free_electrons_eV": 1.94, "least_unscreened_plasma_energy_over_polarisations_eV": 1.44, "polarisation_of_plasmon_and_onset": "along a", "lowest_plasmon_eV": 13.08, "interband_onset_eV": null, "reflectance_percent": {"450 nm": 45, "550 nm": 49, "633 nm": 55, "650 nm": 56}, "permittivity_at_633_nm": {"ε1": -4.4, "ε2": 16}, "interband_ε2": {"0.5 eV": 62, "0.75 eV": 41, "1 eV": 35, "1.25 eV": 28, "1.5 eV": 21, "2 eV": 15, "3 eV": 9.7, "5 eV": 6.7}, "plasmonic_quality_−ε1/ε2_at_633_nm": 0.28, "colour_CIELAB": {"L*": 76, "a*": 3, "b*": 4, "C*": 5}, "sunlight_absorbed_by_an_opaque_piece_percent": 44, "daylight_through_a_10_nm_film_percent": 33, "width_of_hyperbolic_range_eV": 0.0, "absorption_of_a_small_sphere_in_water_um2_per_um3": {"400 to 700 nm": 21, "700 to 1350 nm": 5.9}, "mean_interband_ε2_from_800_to_2500_nm": 35}, "structure": {"cell": {"a": 7.235, "b": 12.132, "c": 4.531}, "sites": [["Y", "2a", 0, 0, 0], ["Y", "4g", 0.1441, 0.29, 0], ["Y", "4h", 0.1815, 0.5803, 0.5], ["Ni", "2c", 0, 0.5, 0], ["Ga", "4h", 0.0795, 0.835, 0.5]], "relaxed_in": "r²SCAN", "starting_structure": "a guess, made by putting other elements into a known structure and scaling its cell"}, "ground_state": {"method": "r²SCAN", "program": "dft", "energy_above_hull_meV_per_atom": 46, "magnetic_order": "none"}, "notes_on_the_results": {"notes": ["The free electrons' plasma energy is 1.94 eV (2.3 along a, 1.4 along b and 2.0 along c). The plasmon is given for light polarised along a, where the crystal conducts best. That polarisation's ε₁ first rises through zero at 1.48 eV, but with an ε₂ of 21 that is too damped to count as a plasmon. The lowest zero that is sharp, or has little loss, is the plasmon at 13.08 eV.", "For light polarised along a, the ε₂ of the transitions between bands is already over 1 at 0.3 eV, the lowest energy that is looked at, so no onset is given. A clear window, in which it stays under 1 just above the plasmon, is looked for only where the plasmon lies under 5 eV.", "At 633 nm, by axis, ε is −7.5 + 19i along a, −4.8 + 16i along b and −0.96 + 13i along c. Depending on the polarisation, it reflects 62% along a, 57% along b and 48% along c, a contrast of 14 points.", "The absorption of a small sphere of it in water has no strong, clear peak between 0.5 and 5 eV, but rises to 72 μm² per μm³ by 5 eV. The sphere's plasmon needs ε₁ near −3.5 and a small ε₂.", "From 2.09 eV to 4.84 eV, ε₁ is negative for one polarisation and positive for another, and that is the widest of several such stretches. But to count as hyperbolic it has to be larger in size than ε₂ in both, and no such range is 0.05 eV wide. Within that stretch it comes nearest at 2.84 eV, where ε is −3.0 + 12i along a, −2.4 + 8.5i along b and 2.8 + 10i along c."]}, "run_times": {"this_property": ["r²SCAN single point with independent-particle optics (16 atoms, 144 k-points, 72-point k-mesh for the optics, 271 bands, k·p interpolation between the k-points): 7.6 min on 4 vCPUs (Intel Xeon)."]}}